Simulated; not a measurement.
{"formula": "MgGa2Te4", "space_group": "R-3m", "property": "refractive index and optical absorption", "method": {"name": "r²SCAN with spin–orbit coupling, by independent particles, with the shift that would give HSE06's gap without the coupling, and without excitons, local fields or phonons", "program": "dft"}, "notes": ["Optical spectrum by independent particles, in the DFT code with r²SCAN and spin–orbit coupling, on the structure that r²SCAN+rVV10 relaxed, without excitons, local fields or phonons. Each transition is smeared by 0.1 eV, which limits how well an onset is placed.", "The remaining notes are on the crystal's structure and ground state.", "With spin–orbit coupling a gap in r²SCAN+rVV10 is usually too narrow, so it needn't be nearer the real one than the gap without."], "caution": "Some of these results are doubtful; see the notes after them.", "values": {"refractive_index_at_589_nm": null, "onset_of_direct_absorption_at_1_per_μm_eV": null}, "structure": {"cell": {"a": 4.217, "c": 41.854}, "sites": [["Mg", "3a", 0, 0, 0], ["Ga", "6c", 0, 0, 0.2365], ["Te", "6c", 0, 0, 0.1251], ["Te", "6c", 0, 0, 0.2969]], "relaxed_in": "r²SCAN+rVV10", "starting_structure": "a guess, made by putting other elements into a known structure and scaling its cell"}, "ground_state": {"method": "r²SCAN+rVV10", "program": "dft", "energy_above_hull_meV_per_atom": 27, "magnetic_order": "none"}, "notes_on_the_results": {"notes": ["Since the unshifted direct gap with the coupling is so narrow, none of the figures in these notes is given as a value.", "Every transition is moved up by 0.34 eV, which without the coupling would make the least direct gap 0.64 eV, as in HSE06. The coupling narrows r²SCAN's least direct gap by 0.25 eV, to 0.05 eV, which the shift makes 0.39 eV. It narrows r²SCAN's band gap by 0.23 eV, and the same change turns the 0.63 eV in HSE06 into 0.39 eV.", "Averaged over polarisations, absorption reaches 1 per μm (10⁴ cm⁻¹) at 0.39 eV, which is at the band gap of 0.39 eV, and 10 per μm at 2.47 eV. At 589 nm (2.10 eV) it is 4.9 per μm.", "Some polarisation reaches 1 per μm at 0.39 eV, but from 0.55 to 1.11 eV none does, and only at 1.21 eV do they all. So no spread is given. By axis, it is first reached at 0.39 eV across c and 1.12 eV along c. In between, the strongest absorption falls back to 0.50 per μm, at 0.76 eV.", "Up to 7 eV, the mean ε₂, smoothed by 0.1 eV, has peaks of 1.6 at 1.6 eV, 13 at 4.3 eV and 12 at 5.6 eV.", "With the ions held, the mean permittivity is 9.39 in the static limit, for a long-wave index of 3.06 and a birefringence of 0.071. At 589 nm the mean refractive index is 3.21 (3.07 across c and 3.47 along c), with a birefringence of 0.406. That photon's energy lies above the direct gap, so the index there is the real part of a complex one, and can change fast with the wavelength. The mean index rises by 0.3867 from 656 to 486 nm, for an Abbe number of 5.7, which doesn't count, since the crystal absorbs at or near those wavelengths.", "Sunlight (AM1.5G) offers 67.0 mA/cm² above the band gap of 0.39 eV, of which a film 500 nm thick on a mirror, with no reflection at its front, absorbs 51.2. With only the radiative loss of a perfect absorber with that gap, the film's efficiency would be 6.8%.", "Without the coupling, by the same functional and shift, absorption would reach 1 per μm at 1.27 eV, which is 0.64 eV above its band gap of 0.63 eV; the spread between polarisations would be 0.30 eV; at 589 nm the absorption would be 3.1 per μm and the index 3.23; the film's efficiency would be 13.6%.", "Local fields would lower the index and the absorption most for light polarised perpendicular to its layers. The shift exceeds the unshifted direct gap with the coupling, so the strength of the absorption near the edge is uncertain. With the coupling the unshifted direct gap is under 0.15 eV. In this sum one k-point at so narrow a gap stands for its whole cell of the mesh, or is missed, so the absorption near the edge and the permittivity can be out several times over.", "The remaining notes are on the crystal's structure and ground state.", "The crystal lies 27 meV per atom above another structure of this formula, one built by analogy with a form of ZnGa₂Te₄, in space group I-4.", "In r²SCAN+rVV10, a gap as narrow as this crystal's is often half the real one, or less."], "on_the_method": {"known_error": "Our tests don't cover a spectrum that fails its checks."}}, "run_times": {"this_property": ["r²SCAN single point, 2 runs (7 atoms): 5 s (49 k-points) and 8 s (196 k-points) on 4 vCPUs (AMD EPYC).", "r²SCAN single point with band energies, 2 runs (7 atoms, 121 k-points): 8 s (bands at 14 k-points) and 15 s (bands at 89 k-points) on 4 vCPUs (AMD EPYC).", "HSE06 single point with band energies, 2 runs (7 atoms, 100 k-points): 33 s (bands at 4 k-points) and 38 s (bands at 3 k-points) on 16 vCPUs (AMD EPYC).", "r²SCAN+SOC single point with band energies (7 atoms, 100 k-points, with a search for the band edges over many further k-points): 12 s on 16 vCPUs (AMD EPYC).", "r²SCAN+SOC ground state and band symmetries (7 atoms, 6×6×6 k-mesh): 34 s on 16 vCPUs (AMD EPYC).", "r²SCAN+SOC single point with independent-particle optics (7 atoms, 256 k-points, 6,912-point k-mesh for the optics, 178 bands): 7.2 min on 16 vCPUs (AMD EPYC).", "r²SCAN single point with independent-particle optics (7 atoms, 256 k-points, 6,912-point k-mesh for the optics, 89 bands): 62 s on 16 vCPUs (AMD EPYC).", "r²SCAN single point with independent-particle optics (7 atoms, 169 k-points, 89 bands, k·p interpolation between the k-points): 27 s on 4 vCPUs (AMD EPYC).", "Together these used 2.8 vCPU-hours."]}}